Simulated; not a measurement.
{"subject": "Segregation of N as an interstitial to the coincidence interface of Al3Sc(111) with N-terminated WC-type TaN(0001)", "series": ["Guests as interstitials at the coincidence interface of Al3Sc(111) with N-terminated WC-type TaN(0001), in which the guest changes", "N as an interstitial at the interfaces of Al3Sc (L12), in which the other material or the faces that meet changes"], "method": "Plane-wave PAW r²SCAN, at a cutoff of 510 eV, with no spin–orbit coupling, zero-point energy or entropy. The periodic cell has 156 sites and one guest for every 0.87 nm² of the interface, 10.0 Å from its images. Its size is fixed, and its second interface, whose atoms are held, is 13.1 Å away across the Al3Sc. The learned potential PET-MAD proposed forms at the interface from 57 starts. r²SCAN relaxed 6 of those forms, mostly the likeliest to be lowest. The perfect crystal, in a cell of 108 sites, was searched likewise. Throughout, the perfect crystal included, the guest is an added atom. It may prefer another sort of site, which isn't compared here. A guest beside a vacancy wasn't tried, and a large one may lie lower there. Nor was it tried on the sites of the TaN or inside that, where it may lie lower. Relaxations ran to 0.015 eV/Å, looser than the program's default, on 4 k-points with a Gaussian smearing of 0.25 eV. Each energy is a single point on 28 k-points, at a smearing of 0.15 eV, with a search for lower electronic states, extrapolated to no smearing. In those the program solves a few k-points and interpolates to the rest, which isn't its default, and the search's trials take a coarser mesh. The other cells' meshes are about as dense. The other methods are such single points on r²SCAN's lowest structures, scaled to their own volume of Al3Sc: PBEsol (480 eV, lengths × 0.9961) and RPBE (480 eV, lengths × 1.0128). Neighbours are an element's atoms up to 1.25 times as far as its nearest. A Bader charge is left out where the program warned that the basins are ill-defined. A segregation energy is a form's energy less that of the guest's lowest form in the perfect crystal, so a negative one means that the interface binds it. Whether the guest would dissolve or precipitate isn't tested.", "known_errors": "In our tests on 6 cases at interfaces, twice the area moved the lowest segregation energy by 0.04 eV on average (8% of the mean size, and at most 0.11 eV), and the change in the work of separation by 0.07 eV on average (8% of the mean size, and at most 0.18 eV). Harder searches on other potentials found a form over 0.05 eV lower, in the bulk or at the interface, in none of 20 random cases, and on the faces in 4 of 20. None of those tests had a compound wire or SiO2. An added guest in a conducting compound has many forms. ", "lab_check": "Too few measurements could be compared to pass or fail our segregation energies at interfaces. Against the only one, a loosely measured enthalpy at Al's interface with Al₂O₃, r²SCAN bound the guest too weakly, by 57% of the measured size.", "clean_interface": {"method": "r²SCAN", "surface_cells_of_wire_and_partner": [1, 4], "angle_between_their_shortest_lattice_vectors_deg": 0.0, "wire_strain_percent": 0, "partner_principal_strains_percent": [-1.6, -1.6], "wire_thickness_A": 13.1, "partner_thickness_A": 9.9, "wire_atoms_in_a_full_layer": 12, "wire_atoms_added_at_the_interface": 0, "wires_outer_layers": [{"atoms": 12, "spacing_from_the_partners_first_layer_A": 1.2}], "pairs_across_the_interface": {"Al-N": {"shortest_A": 2.01, "within_2.3_A": {"pairs_per_nm2": 31.1, "mean_A": 2.02}}, "Al-Ta": {"shortest_A": 3.06, "within_3.49_A": {"pairs_per_nm2": 31.1, "mean_A": 3.08}}, "Sc-N": {"shortest_A": 2.17, "within_2.89_A": {"pairs_per_nm2": 10.4, "mean_A": 2.17}}, "Sc-Ta": {"shortest_A": 3.2, "within_4.08_A": {"pairs_per_nm2": 10.4, "mean_A": 3.2}}}, "work_of_separation_J_m2": 5.52, "work_of_parting_one_layer_within_the_wire_J_m2": 2.63, "found_by": "learned potentials' searches over translations and the number of the wire's formula units, with the lowest forms relaxed in r²SCAN. The orientation and termination were chosen, and the interface was kept sharp."}, "in_the_perfect_crystal": [{"form": "interstitial", "r²SCAN": {"nearest_site_of_the_clean_cell_A": 2.04, "guest_to_neighbours_A": {"Al": [2.02, 2.02, 2.02, 2.02], "Sc": [2.16, 2.16]}, "guest_Voronoi_volume_A3": 8.8, "largest_move_of_the_host_A": 0.12, "guest_Bader_charge_e": -2.69}}, {"form": "interstitial", "r²SCAN": {"nearest_site_of_the_clean_cell_A": 1.68, "guest_to_neighbours_A": {"Al": [1.83, 1.83, 1.84], "Sc": [2.06]}, "guest_Voronoi_volume_A3": 10.4, "largest_move_of_the_host_A": 0.15, "guest_Bader_charge_e": -2.44, "above_the_lowest_eV": 0.7}}], "at_the_interface": [{"form": "interstitial, 1.6 Å from the plane", "such_places_per_nm2": 10.37, "r²SCAN": {"nearest_site_of_the_clean_cell_A": 1.44, "guest_to_neighbours_A": {"Al": [1.79, 1.86, 1.86], "Sc": [2.04]}, "guest_Voronoi_volume_A3": 10.2, "largest_move_of_the_host_A": 0.37, "guest_Bader_charge_e": -2.35, "segregation_energy_eV": -0.34}}, {"form": "interstitial, 2.0 Å from the plane", "such_places_per_nm2": 10.37, "r²SCAN": {"nearest_site_of_the_clean_cell_A": 1.89, "guest_to_neighbours_A": {"Al": [1.93, 1.94, 2.16, 2.21], "Sc": [2.08, 2.14], "N": [2.62]}, "guest_Voronoi_volume_A3": 8.9, "largest_move_of_the_host_A": 0.14, "segregation_energy_eV": -0.08}}, {"form": "interstitial, 1.3 Å from the plane", "such_places_per_nm2": 3.46, "r²SCAN": {"nearest_site_of_the_clean_cell_A": 1.65, "guest_to_neighbours_A": {"Al": [1.83, 1.83, 1.83], "Sc": [1.9]}, "guest_Voronoi_volume_A3": 9.9, "largest_move_of_the_host_A": 0.25, "guest_Bader_charge_e": -2.29, "segregation_energy_eV": 0.25}}, {"form": "interstitial, 3.2 Å from the plane", "such_places_per_nm2": 10.37, "r²SCAN": {"nearest_site_of_the_clean_cell_A": 1.51, "guest_to_neighbours_A": {"Al": [1.82, 1.82, 1.96], "Sc": [2.12, 2.6]}, "guest_Voronoi_volume_A3": 10.1, "largest_move_of_the_host_A": 0.31, "segregation_energy_eV": 0.38}}, {"form": "interstitial, 4.7 Å from the plane", "such_places_per_nm2": 10.37, "r²SCAN": {"nearest_site_of_the_clean_cell_A": 1.67, "guest_to_neighbours_A": {"Al": [1.83, 1.83, 1.85], "Sc": [2.06]}, "guest_Voronoi_volume_A3": 10.5, "largest_move_of_the_host_A": 0.17, "guest_Bader_charge_e": -2.43, "segregation_energy_eV": 0.73}}], "lowest_form": {"segregation_energy_eV": {"r²SCAN": -0.34, "PBEsol": -0.08, "RPBE": -0.28}, "agreement": "The methods agree on the sign. In r²SCAN, PBEsol and RPBE the interface binds the guest. They span 0.26 eV, or 76% of the largest."}, "cohesion": {"method": "The cell is parted between its two materials by 13 Å of vacuum, with a dipole correction, and relaxed. The change in the work of separation is the guest's energy on the faces less that in its lowest form at the interface (Rice and Wang's measure), so a positive one strengthens it and a negative one embrittles it. This is ideal brittle parting, with no plasticity, and it matters only as far as the guest gathers there. r²SCAN relaxed 6 of the potential's forms on the faces. The two materials stay joined at the cell's second interface.", "lab_check": "This sort missed its lab check, of the sign of a guest's effect on adhesion. With the guest in the lowest form that counted on either face, r²SCAN (in some cases r²SCAN+rVV10) had the right sign in 12 of 13 cases where it lowers a measured adhesion, and in 6 of 11 where it raises one (3 of 11 before we found values on oxides' faces unsound, and stopped counting them). With the guest kept on the wire's face those were 9 of 13 and 9 of 11. Most of the measurements are loose, and a bare face can be far more reactive than a real one.", "doubts": ["Some of these results are doubtful; see the notes after them."], "with_the_guest_on_the_face_of_the_wire": {"form": "added, 0.8 Å beyond the outermost plane of the face of Al3Sc", "r²SCAN": {"guest_to_neighbours_A": {"Al": [1.82, 1.82], "Sc": [1.96]}, "largest_move_of_the_host_A": 0.24, "guest_Bader_charge_e": -2.19, "change_in_work_function_eV": 0.09, "segregation_energy_eV": -0.73}, "change_in_work_of_separation_eV_per_guest": {"r²SCAN": -0.4, "PBEsol": -0.43, "RPBE": -0.47}, "at_this_coverage": {"r²SCAN": {"J_m2": -0.07, "percent_of_the_clean_work": -1.3}}, "agreement": "The methods agree on the sign. In r²SCAN, PBEsol and RPBE it lowers the work of separation of the interface. They span 0.07 eV, or 15% of the largest."}, "with_the_guest_on_the_face_of_the_other_material": {"form": "added, 3.0 Å beyond the outermost plane of the face of TaN", "r²SCAN": {"guest_to_neighbours_A": {"N": [1.09]}, "largest_move_of_the_host_A": 1.95, "guest_Bader_charge_e": 0.06, "change_in_work_function_eV": -0.34, "segregation_energy_eV": 1.33}, "change_in_work_of_separation_eV_per_guest": {"r²SCAN": 1.66, "PBEsol": 1.68, "RPBE": 0.95}, "at_this_coverage": {"r²SCAN": {"J_m2": 0.31, "percent_of_the_clean_work": 5.6}}, "agreement": "The methods agree on the sign. In r²SCAN, PBEsol and RPBE it raises the work of this parting, which isn't the easiest. They span 0.73 eV, or 43% of the largest."}, "notes_on_the_results": {"doubts": ["The clean Al3Sc parts more easily within itself, so this isn't where the joint would break, and its own atoms may also gain by staying on the other face.", "So its faces are metastable, and the value of a guest that disturbs them is unsure by up to about 1.4 eV."]}}, "structure": {"about": "The lowest form at the interface, relaxed in r²SCAN, in Å, from the guest outwards. The interface is normal to z.", "cell": [[8.669, 5.005, 0.0], [-8.669, 5.005, 0.0], [-2.89, 1.668, 22.965]], "atoms": "N 0.00 0.00 0.00; Al 0.02 -0.40 -1.75; Al -1.43 0.59 1.03; Al 1.44 0.58 1.03; Sc 0.01 -1.88 0.79; N 0.01 1.47 2.17; N -1.47 -1.06 2.19; N 1.49 -1.06 2.19; Al -1.43 2.23 -1.45; Al 1.45 2.23 -1.46; Sc -2.91 -0.28 -1.47; Al 0.01 3.13 1.01; Sc 2.94 -0.28 -1.48; Al -1.47 -2.81 -1.47; Al 1.49 -2.81 -1.46; Al -2.89 -1.86 0.99; Ta 0.01 -0.24 3.57; Al 2.91 -1.86 0.99; N -2.88 1.39 2.18; N 2.89 1.39 2.18; Sc 0.01 1.41 -3.85; N 0.01 -3.62 2.17; Sc -2.87 3.08 0.82; Al -1.48 -1.10 -3.87; Sc 2.89 3.08 0.82; Al 1.51 -1.10 -3.88; Al -4.27 0.56 0.98; Al 4.28 0.56 0.98; Ta -1.44 2.27 3.58; Ta 1.46 2.27 3.58; Ta -2.88 -0.24 3.59; Ta 2.90 -0.24 3.59; Ta -1.44 -2.74 3.56; N -1.41 3.95 2.18; Ta 1.45 -2.74 3.56; N 1.43 3.95 2.18; Sc 0.01 4.71 -1.44; N -4.30 -1.06 2.17; N 4.31 -1.06 2.17; Al -2.88 1.41 -3.84; Al 2.90 1.41 -3.84; Al -4.33 2.23 -1.44; Al 4.35 2.23 -1.44; N 0.01 1.43 5.03; Al 0.01 -3.61 -3.83; N -1.43 -1.08 5.03; N 1.45 -1.08 5.03; Al 1.45 3.91 -3.84; Al -4.32 -1.10 -3.83; Al 4.34 -1.10 -3.84; Al -5.77 -0.27 -1.45; Ta 0.01 4.77 3.59; N -2.88 1.43 5.03; Al 5.79 -0.27 -1.45; N 2.90 1.43 5.03; Sc 2.91 -3.62 -3.81; Ta -4.32 2.26 3.56; Ta 4.34 2.26 3.56; N 0.01 -3.57 5.02; N -5.77 1.43 2.05; N 5.79 1.43 2.05; Al -1.45 0.57 -6.20; Al 1.47 0.57 -6.20; Ta 0.01 -0.24 6.47; Sc 0.01 -1.93 -6.19; N -1.44 3.93 5.03; N 1.46 3.93 5.03; N -4.33 -1.08 5.03; N 4.35 -1.08 5.02; Ta -5.77 -0.24 3.56; Ta 5.79 -0.24 3.56; Al 0.01 3.09 -6.20; Ta -1.44 2.26 6.47; Ta 1.45 2.26 6.47; Sc 5.78 1.39 -3.81; Ta -2.88 -0.24 6.47; Ta 2.90 -0.24 6.47; Al -2.88 -1.93 -6.21; Al 2.90 -1.93 -6.21; Ta -1.44 -2.75 6.47; Ta 1.45 -2.75 6.47; Al -7.27 0.56 0.99; Al 7.29 0.56 0.99; Sc 2.90 3.08 -6.19; Al -4.31 0.57 -6.20; Al 4.33 0.57 -6.20; Al 1.45 -4.44 -6.19; N -5.77 1.43 5.02; N 5.79 1.43 5.02; Ta 0.01 4.76 6.47; N 0.01 1.42 7.91; Ta -4.33 2.26 6.47; Ta 4.34 2.26 6.47; N -1.44 -1.08 7.92; N 1.45 -1.08 7.92; Al 7.24 -1.10 -3.84; Al 0.01 -0.29 -8.52; N -2.88 1.43 7.92; N 2.90 1.43 7.92; Ta -5.77 -0.24 6.47; Ta 5.79 -0.24 6.47; N 0.01 -3.58 7.92; Sc 5.79 -1.93 -6.19; Al -1.46 2.26 -8.52; Al 1.48 2.26 -8.52; N -1.44 3.93 7.92; N 1.46 3.93 7.92; Al -1.41 -2.75 -8.52; Al 1.43 -2.75 -8.52; N -4.33 -1.08 7.92; N 4.34 -1.08 7.92; Sc -2.88 -0.26 -8.63; Sc 2.90 -0.26 -8.63; Ta 0.01 -0.25 9.37; Al 7.24 0.57 -6.19; Ta -1.44 2.26 9.37; Ta 1.46 2.26 9.37; Ta -2.88 -0.24 9.36; Ta 2.90 -0.24 9.36; Al 4.32 2.26 -8.52; Ta -1.43 -2.74 9.37; Ta 1.45 -2.74 9.37; N -5.77 1.43 7.91; N 5.79 1.43 7.91; Al 4.37 -2.74 -8.52; Al -5.77 -0.28 -8.52; Al 5.79 -0.28 -8.52; Ta 0.01 4.76 9.36; Ta -4.32 2.26 9.37; Ta 4.34 2.26 9.37; N 0.01 1.42 10.73; Sc 0.01 1.42 -10.79; N -1.48 -1.05 10.80; N 1.50 -1.05 10.80; Ta -5.77 -0.25 9.37; Ta 5.79 -0.25 9.37; Al -1.47 -1.06 -11.03; Al 1.48 -1.06 -11.03; N -2.88 1.37 10.80; N 2.90 1.37 10.80; Al -2.88 1.39 -11.03; Al 2.90 1.39 -11.03; N -1.39 3.95 10.80; N 1.41 3.95 10.80; Al 0.01 -3.61 -11.03; N -4.28 -1.05 10.80; Sc 2.90 -3.58 -10.79; Al 1.42 3.94 -11.03; Al -4.30 -1.06 -11.03; Al 4.31 -1.06 -11.03; Sc 8.68 -0.26 -8.63; N -5.77 1.42 10.73; N 5.79 1.42 10.73; N -4.37 3.95 10.80; Sc 5.79 1.42 -10.79; Al 7.26 -1.06 -11.03; N -8.66 1.37 10.80"}, "run_times": ["relaxations with the learned potential PET-MAD, which propose the guest's sites, 3 runs (108 to 156 atoms): 170 to 298 s each on 16 vCPUs (AMD EPYC, Intel Xeon).", "r²SCAN relaxation, 21 runs (108 to 157 atoms): 79 to 3,776 s each on 8 vCPUs (AMD EPYC, Intel Xeon).", "r²SCAN single point, with a search for lower electronic states, in the DFT code, 3 runs (108 to 109 atoms): 355 to 442 s each on 8 vCPUs (AMD EPYC).", "PBEsol stresses of the perfect crystal, for its lattice, in the DFT code (4 atoms): 5 s on 16 vCPUs (AMD EPYC).", "PBEsol single point, with a search for lower electronic states, in the DFT code, 2 runs (108 to 109 atoms): 115 to 137 s each on 8 vCPUs (AMD EPYC).", "RPBE stresses of the perfect crystal, for its lattice, in the DFT code (4 atoms): 5 s on 16 vCPUs (AMD EPYC).", "RPBE single point, with a search for lower electronic states, in the DFT code, 2 runs (108 to 109 atoms): 137 to 166 s each on 8 vCPUs (AMD EPYC).", "r²SCAN single point, with a search for lower electronic states, in the DFT code, 10 runs (156 to 157 atoms): 628 to 4,122 s each on 16 vCPUs (AMD EPYC, Intel Xeon).", "PBEsol single point, with a search for lower electronic states, in the DFT code, 4 runs (157 atoms): 470 to 3,434 s each on 16 vCPUs (AMD EPYC, Intel Xeon).", "PBEsol single point, with a search for lower electronic states, in the DFT code, 2 runs (156 atoms): 28 to 46 s each on one H200.", "RPBE single point, with a search for lower electronic states, in the DFT code, 4 runs (157 atoms): 661 to 1,253 s each on 16 vCPUs (AMD EPYC, Intel Xeon, Intel Xeon Platinum 8488C).", "RPBE single point, with a search for lower electronic states, in the DFT code, 2 runs (156 atoms): 23 to 92 s each on one H200.", "r²SCAN single point, with a search for lower electronic states, in the DFT code (156 atoms): 187 s on one H200."]}